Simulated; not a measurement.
{"formula": "Mg3ZnO4", "space_group": "Cm", "property": "point defect", "of": {"defect": "Al on Zn's site"}, "method": {"name": "r²SCAN supercell at one k-point, searched from several starting structures in PBEsol, relaxed in VASP, given its energies by single points in our DFT code, corrected for its size, and set against HSE06's band edges", "program": "VASP 6.6.1 for the supercells' structures, with our DFT code for their energies, our DFT code for the band edges and the permittivity, and pydefect 0.10.1 for the correction", "known_error": "Twenty donors' levels were 0.15 eV from measured ones on average, but the seven deeper than 0.1 eV were 0.4 off and the worst 1.4; formation energies were 0.5 eV off for Schottky and Frenkel pairs, nearly all in halides, and a like calculation of neutral oxygen vacancies was 0.8 eV off. All those tests but the oxygen vacancies' had VASP's energies for the supercells, and not our DFT code's. The cells weren't relaxed again in our DFT code, which would usually change the energies only slightly."}, "notes": ["Charges from +1 to −1 were calculated, in a supercell of 72 atoms whose images lie 9.8 Å apart. There, at one mean-value k-point, away from Γ, VASP relaxed eight defect structures with PBEsol, and then, with r²SCAN, the best at each charge that the defect held. A relaxation stops, often at its first step in the second functional, once it is predicted to gain under 4 meV more in the first or 8 meV in the second, and that gain is counted. One that runs out of steps may have up to 50 meV left. The size correction (after Kumagai and Oba) uses a static permittivity of 5.9 to 7.2 by axis.", "The remaining notes are on the crystal's structure and ground state.", "The gap in r²SCAN is typically 20 to 30% too narrow, by our tests."], "caution": "Some of these results are doubtful; see the notes after them.", "structure": {"cell": {"a": 11.656, "b": 3.274, "c": 5.655, "beta": 119}, "sites": [["Mg", "2a", 0, 0, 0], ["Mg", "2a", 0.2488, 0, 0.915], ["Mg", "2a", 0.498, 0, 0.5028], ["Zn", "2a", 0.7461, 0, 0.4172], ["O", "2a", 0.0554, 0, 0.723], ["O", "2a", 0.3032, 0, 0.3046], ["O", "2a", 0.5503, 0, 0.2197], ["O", "2a", 0.8053, 0, 0.8086]], "relaxed_in": "r²SCAN", "starting_structure": "an ordered model of a disordered alloy, made by putting other elements into a structure from the Materials Project or the Crystallography Open Database and relaxing it with the learned potential PET-OMat"}, "values": {"host_band_gap_eV": 4.32, "stable_charges": [1, 0], "further_charges_may_be_stable": true, "transition_levels": [{"charges": "+1/0", "above_valence_band_eV": 4.21, "below_conduction_band_eV": 0.11, "kind": "shallow donor"}], "formation_energy_with_fermi_level_at_valence_band_top_eV": {"+1": -2.84, "0": 1.37}, "formation_energy_with_fermi_level_in_mid_gap_eV": -0.68, "growth_for_these_energies": {"favours_the_defect": "most", "chemical_potentials_from_elements_at_0_K_eV": {"Al": -3.59, "Zn": 0.0}, "in_equilibrium_with": ["the phases into which the crystal would decompose, in its place", "elemental Zn", "solid MgO from the Materials Project", "solid ZnAl₂O₄ from the Materials Project"]}}, "ground_state": {"method": "r²SCAN", "program": "our DFT code", "energy_above_hull_meV_per_atom": 82, "magnetic_order": "none"}, "notes_on_the_results": {"notes": ["Aligned by the mean electrostatic potential, HSE06's valence-band top lies 0.88 eV below r²SCAN's, and its conduction-band bottom 0.25 eV above r²SCAN's, whose gap is 3.20 eV with the supercell's settings. Unless it is said below, a deep level stays put while those edges move, so its depth changes by that edge's shift.", "The formation energies and levels are from single points in our DFT code with r²SCAN, at the same k-point, on the structures that VASP relaxed: the perfect cell's and the defect's at a charge of +1. The elements' energies are our DFT code's too, as the chemical potentials are. The structures, the spins, the orbitals that decide which states count and the band masses are VASP's. So are r²SCAN's own gap and band edges above.", "The level (+1/0) is shallow: no deeper state of its electron was found by a search that began in PBEsol, and a hydrogen-like model with a calculated band mass of 0.33 free-electron masses binds it by roughly 0.11 eV.", "At a charge of +1, it has 4 O at 1.80 Å, where Zn had 4 O at 1.99 Å.", "These energies put the crystal 82 meV per atom above its competing phases of other formulas, so it is taken as level with them, which narrows the chemical potentials' range or fixes them.", "At a charge of −1 each of the search's usual starting structures that settled in PBEsol left the extra electrons in its conduction band, which lies too low, or just below it, in an orbital that reaches far from the defect. In the perfect supercell, the best of nine other k-points puts the lowest empty level 0.96 eV higher than the usual one does. So four distorted starting structures were relaxed again at that k-point, whose total energies can't be set against the usual one's. None gave a settled structure with those electrons localised below the usual k-point's conduction band. A DX centre isn't ruled out.", "O₂ is taken as no richer than at 1000 K and 1 bar, and all else is at 0 K. With the Fermi level less than 2.84 eV above the valence-band top its energy is below zero, so it would form until it had pushed the Fermi level back. No growth is in equilibrium with so unstable a crystal. Its own atoms' chemical potentials are on average 0.08 eV higher than those that are used, and one element's may be several times that, which would shift the formation energies, but not the levels.", "Only the nearest neighbours are listed, so longer bonds may be left out. HSE06 often makes so wide a gap too narrow, by a few tenths of an eV or, in the widest, by over 2 eV, so levels may lie further from one edge or both than is given, and one just inside the true gap may be missed. The edges' error also passes into the formation energies of charged states, and of those with a shallow or localised carrier.", "The remaining notes are on the crystal's structure and ground state.", "Another structure of this formula, one from the Materials Project in space group Pm-3m, lies 60 meV per atom below the crystal."]}, "run_times": {"this_property": ["Our DFT code, r²SCAN single point, 3 runs: from 5 s (8 atoms, 96 k-points) to 46 s (72 atoms, 1 k-point) on 4 vCPUs, summing to 71 s.", "Our DFT code, HSE06 single point (8 atoms, 48 k-points): 14 s on 16 vCPUs (AMD EPYC).", "Our DFT code, r²SCAN single point with band energies (8 atoms, 225 k-points, bands at 4 k-points): 7 s on 4 vCPUs (AMD EPYC).", "Our DFT code, r²SCAN DFPT Γ-point phonons, permittivity and Born charges with their ground state (8 atoms, 96 k-points, further k-points of its own for the field's response): 18 s on 16 vCPUs (Intel Xeon).", "pydefect, finite-size charge corrections, 7 runs: 2 to 3 s each on 4 vCPUs, summing to 18 s.", "Its runs, timed or not, include those on the perfect crystal, and any on an element, but not those behind its hull of competing phases."]}}